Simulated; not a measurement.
{"formula": "BaGa2Ge2O8", "space_group": "P2_1/c", "property": "relaxed structure and ground state", "method": {"name": "HSEsol", "program": "dft", "in_general": "The crystal is relaxed with density functional theory in a plane-wave PAW code, using HSEsol, a hybrid of PBEsol with a quarter of exact exchange at short range, with spin. DFT starts from a learned potential's guess (PET-MAD or PET-OMat) where that lies near the starting structure, and from the starting structure too where the guess goes far. A few collinear magnetic orders are tried wherever a moment survives, and the relaxation keeps the starting symmetry unless such an order lowers it. All this is at 0 K, for perfectly ordered crystals, without zero-point energy, spin–orbit coupling, a Hubbard U or long-range dispersion forces. Here r²SCAN relaxes each crystal first and searches its magnetic orders. HSEsol then relaxes it again on a coarser k-mesh, and its energy is corrected to the usual mesh by the change that r²SCAN shows between the two. In HSE06, where we tested it, that leaves an error of about 2 meV per atom in an insulator, and up to 20 in a metal. Where both functionals give a crystal no moments and a gap of over 0.15 eV, and r²SCAN shows that the coarser mesh displaces its structure, that is corrected in the same way.", "caveats": ["HSEsol keeps HSE06's screening length, which HSE06's authors chose partly by its agreement with 13 solids' measured band gaps, and this crystal may have been among them."]}, "values": {"volume_Å3_per_atom": 15.45, "density_g_per_cm3": 4.55, "formation_energy_eV_per_atom": -2.176, "band_gap_eV": 5.37, "least_direct_gap_eV": 5.37, "magnetic_order": "none"}, "structure": {"cell": {"a": 8.714, "b": 9.875, "c": 9.336, "beta": 90.38}, "sites": [["Ba", "4e", 0.2498, 0.087, 0.1085], ["Ga", "4e", 0.0699, 0.692, 0.0612], ["Ga", "4e", 0.4332, 0.0795, 0.7287], ["Ge", "4e", 0.0626, 0.083, 0.7355], ["Ge", "4e", 0.4395, 0.6963, 0.0647], ["O", "4e", 0.0088, 0.0764, 0.3047], ["O", "4e", 0.0583, 0.6333, 0.6256], ["O", "4e", 0.0627, 0.1928, 0.5914], ["O", "4e", 0.2449, 0.0847, 0.8137], ["O", "4e", 0.2606, 0.6422, 0.0103], ["O", "4e", 0.4312, 0.1927, 0.5766], ["O", "4e", 0.4409, 0.6362, 0.6243], ["O", "4e", 0.4891, 0.0887, 0.302]], "relaxed_in": "HSEsol", "starting_structure": "a measured one from the Crystallography Open Database", "before_relaxation": {"space_group": "P2_1/c", "cell": {"a": 8.77, "b": 9.903, "c": 9.349, "beta": 90.36}, "sites": [["Ba", "4e", 0.2498, 0.0882, 0.1088], ["Ga", "4e", 0.07, 0.6933, 0.0609], ["Ga", "4e", 0.433, 0.0795, 0.7306], ["Ge", "4e", 0.0633, 0.0821, 0.7352], ["Ge", "4e", 0.4376, 0.6963, 0.0633], ["O", "4e", 0.0068, 0.0789, 0.3026], ["O", "4e", 0.058, 0.6343, 0.6239], ["O", "4e", 0.0625, 0.1928, 0.589], ["O", "4e", 0.2442, 0.0867, 0.8146], ["O", "4e", 0.2581, 0.6471, 0.0056], ["O", "4e", 0.4311, 0.1907, 0.5769], ["O", "4e", 0.442, 0.6352, 0.6218], ["O", "4e", 0.4938, 0.0883, 0.301]]}}, "measured": ["Measured at an unlisted temperature: a = 8.770 Å, b = 9.903 Å, c = 9.349 Å and β = 90.36° (Calleri and Gazzoni, Acta Crystallographica B 32, 1196, 1976; COD 2106905). The relaxed volume is 1.1% smaller. In the measured cell, the relaxed fractional coordinates put every atom within 0.07 Å of its measured place."], "notes_on_the_results": {"notes": ["Relaxed BaGa₂Ge₂O₈: space group P2_1/c, 52 atoms in the primitive cell, 15.45 Å³ per atom, 4.55 g/cm³", "Neighbours: Ba has 7 O at 2.71 to 2.80 Å [2 more O at 3.48 to 3.51 Å]. Ga1 and Ga2 have 4 O at 1.80 to 1.84 Å [GaO₄ tetrahedron, angles 100 to 116°]. Ge1 and Ge2 have 4 O at 1.72 to 1.75 Å [GeO₄ tetrahedron, angles 102 to 115°]. O1, O2, O3, O4, O6, O7 and O8 have 1 Ge at 1.73 to 1.75 Å, 1 Ga at 1.81 to 1.84 Å (Ge–O–Ga 122 to 129°) and 1 Ba at 2.71 to 2.80 Å. O5 has 1 Ge at 1.72 Å and 1 Ga at 1.80 Å (Ge–O–Ga 132°). The shortest Ga–Ge distance is 3.12 Å, Ba–Ge 3.52 Å and Ba–Ga 3.55 Å.", "Formation energy: −2.176 eV per atom, from bcc Ba (space group Im-3m), α-Ga (space group Cmce), Ge (space group Fd-3m) and O₂ molecules.", "Magnetism: no moments.", "r²SCAN had relaxed the crystal to 15.78 Å³ per atom.", "Band gap (HSEsol): 5.37 eV, direct, at Γ. On this structure r²SCAN's gap is 4.26 eV, and direct."]}, "run_times": {"this_calculation": ["The learned potential PET-MAD, first guess at the structure, which DFT may not use (52 atoms): 20 s on 4 vCPUs (AMD EPYC).", "r²SCAN single point, 3 runs (52 atoms): from 20 s (54 k-points) to 44 s (16 k-points, spin-polarised) on 16 vCPUs, summing to 89 s.", "r²SCAN single point (52 atoms, 4 k-points): 15 s on 4 vCPUs (AMD EPYC).", "r²SCAN relaxation (52 atoms, 16 k-points, 5 steps): 51 s on 16 vCPUs (Intel Xeon).", "HSEsol relaxation (52 atoms, 4 k-points, 6 steps): 12 min on 32 vCPUs (Intel Xeon).", "r²SCAN single point with band energies, 2 runs (52 atoms, 16 k-points): 21 s (bands at 14 k-points) and 52 s (bands at 59 k-points) on 16 vCPUs (Intel Xeon).", "HSEsol single point with band energies (52 atoms, 8 k-points, bands at 1 k-point): 2.7 min on 32 vCPUs (AMD EPYC).", "Together these used 8.6 vCPU-hours."]}}